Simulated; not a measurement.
{"material": "amorphous Ge₁₉Sb₁₇Se₆₄", "nominal_atomic_percent": {"Ge": 19.0, "Sb": 17.0, "Se": 64.0}, "how_its_cells_were_made": "A learned potential (a NEP) cooled 6 melts of about 100 atoms (starting temperature 1200 K) at 0.7 K/ps, under 0.3 GPa, and another, PET-MAD, annealed them. VASP, in r²SCAN+rVV10 without spin, then relaxed each glass's atoms and volume at 0 K. The melts were cooled under a load, which was chosen to bring six trial glasses near their measured densities. So fast a quench leaves more disorder than a real glass has, and the composition may really crystallise or unmix.", "cell": "Number 3 of 6. One cell's values scatter about the glass's.", "atoms_in_the_cell": {"Ge": 19, "Sb": 16, "Se": 63}, "structure": {"method": "A learned potential's quench, last relaxed in r²SCAN+rVV10 by our DFT code.", "cubic_cell_side_angstrom": 14.537, "positions_angstrom": {"Ge": [[0.53, 11.84, 12.64], [12.24, 13.01, 10.57], [9.67, 0.69, 0.16], [13.91, 0.12, 7.84], [6.47, 12.9, 9.58], [7.87, 2.56, 1.91], [5.06, 10.21, 1.94], [10.52, 10.47, 8.07], [6.36, 8.31, 4.63], [12.06, 8.56, 1.08], [5.86, 5.67, 10.48], [2.1, 2.28, 14.14], [3.15, 10.1, 5.02], [4.79, 3.49, 0.66], [6.28, 0.43, 7.14], [5.83, 12.1, 5.79], [2.55, 6.89, 11.36], [5.38, 9.25, 10.83], [7.17, 3.99, 8.24]], "Sb": [[14.48, 5.32, 13.27], [2.25, 1.45, 6.76], [7.33, 11.97, 13.07], [0.76, 1.57, 2.85], [10.61, 10.02, 4.76], [10.7, 2.01, 9.19], [11.84, 2.44, 2.23], [12.71, 6.94, 4.41], [7.3, 4.81, 4.91], [7.17, 6.91, 1.35], [1.69, 6.97, 5.92], [13.73, 4.03, 6.85], [10.71, 5.68, 11.03], [2.85, 11.54, 10.41], [11.51, 11.82, 1.5], [0.92, 8.73, 0.47]], "Se": [[6.84, 7.55, 11.61], [0.62, 6.6, 3.6], [1.19, 9.57, 6.16], [6.85, 10.52, 9.4], [11.92, 1.24, 14.46], [6.73, 13.0, 0.81], [5.4, 6.59, 3.22], [0.7, 14.02, 5.99], [0.31, 6.34, 10.85], [5.62, 2.47, 2.64], [12.21, 4.11, 9.56], [3.55, 8.28, 9.61], [1.34, 11.28, 0.24], [13.32, 8.5, 13.57], [4.39, 1.87, 13.52], [6.38, 14.43, 4.89], [1.96, 13.54, 11.8], [10.19, 8.19, 8.64], [9.09, 0.63, 2.52], [13.15, 9.98, 2.67], [4.5, 12.37, 1.14], [9.67, 13.12, 13.61], [14.1, 6.6, 7.33], [12.0, 4.5, 4.97], [8.26, 7.19, 5.46], [7.4, 3.83, 10.61], [8.15, 14.08, 8.33], [2.56, 4.04, 1.21], [11.85, 5.01, 13.2], [11.76, 6.42, 1.99], [5.39, 2.6, 7.47], [6.92, 10.35, 3.5], [3.8, 4.85, 11.25], [6.3, 13.91, 11.68], [8.87, 4.51, 2.86], [10.08, 9.77, 0.67], [12.34, 10.79, 6.6], [6.12, 5.21, 14.21], [4.79, 8.86, 6.31], [4.63, 13.49, 8.16], [13.01, 0.54, 3.54], [11.83, 1.02, 7.06], [3.61, 12.35, 4.77], [2.78, 7.43, 13.65], [0.82, 10.1, 11.07], [10.22, 12.32, 3.67], [3.11, 9.15, 2.82], [4.36, 10.66, 12.42], [1.43, 3.57, 5.46], [14.11, 3.64, 1.83], [12.8, 12.37, 12.81], [9.04, 3.9, 6.84], [1.19, 0.33, 0.55], [0.82, 1.66, 8.92], [5.9, 8.94, 0.16], [13.91, 12.57, 8.98], [10.23, 11.81, 10.06], [0.79, 3.02, 12.33], [8.16, 2.45, 14.1], [12.11, 0.79, 10.99], [5.97, 6.06, 8.14], [8.72, 10.61, 6.54], [11.93, 7.83, 10.24]]}}, "density": {"method": "The volume that VASP's r²SCAN+rVV10 gave after the learned potential's quench.", "known_error": "It was about 4% under the measured density in 32 chalcogenide glasses and films.", "g_per_cm3": 4.49}, "thermal_conductivity": {"method": "Calculated by the harmonic theory of Allen and Feldman, in r²SCAN+rVV10 without spin, by our plane-wave PAW DFT code. That relaxed the cell's atoms again at its volume, to 0.003 eV/Å, and found its force constants by perturbation theory, at 300 eV and Γ. They were interpolated to 4×4×4 wavevectors, with the long-ranged forces of the Born charges. A mode's diffusivity sums its couplings to the others by the heat flux, and we gave that sum's delta function a Gaussian's standard deviation of 0.38 meV, which is four spacings of the lower half of the modes. The modes have Bose–Einstein statistics, and the structure is frozen at every temperature. Anharmonicity, the long free paths of sound waves, any electrons' heat and a film's interfaces are left out.", "known_error": "It usually reads low, and it failed its check on changes. For about 35 chalcogenide glasses and films at room temperature, it gave a median of about 0.75 of the measured value, and 0.6 to 1.15 for eight in ten. Most bulk selenides read about 0.7, as did Ge₂Sb₂Te₅, the best-measured film, while one laboratory's films and two Te-rich glasses mostly read high. It followed the changes among bulk Ge–Ga–Se glasses, but among like tellurides it did worse than assuming none. Other temperatures are unchecked, and many such glasses soften or crystallise below 600 K.", "at_300_k_w_per_m_k": 0.134, "along_x_y_and_z_at_300_k_w_per_m_k": [0.116, 0.157, 0.13], "by_temperature_w_per_m_k": {"100 K": 0.12, "150 K": 0.128, "200 K": 0.132, "250 K": 0.133, "300 K": 0.134, "400 K": 0.135, "500 K": 0.136, "600 K": 0.136}}, "dielectric_response": {"method": "Perturbation theory in r²SCAN+rVV10 by our DFT code, on one shifted k-point, with the ions' part from the harmonic modes at Γ. One soft mode can dominate that part in a cell.", "known_error": "These weren't checked against measurements, and defect levels in a quenched cell's gap can inflate them. In 99 chalcogenide cells the electronic constant was a median 6% above that of a method in VASP, and the static one 9%.", "electronic_dielectric_constant": 7.1, "static_dielectric_constant": 11.0, "mean_born_charges_e": {"Ge": 2.48, "Sb": 2.46, "Se": -1.37}}, "run_times": ["r²SCAN+rVV10 relaxation, perturbation theory with a field and Allen–Feldman sums in our DFT code (98 atoms): 1,159 s on 16 vCPUs (AMD EPYC)."]}